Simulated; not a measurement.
{"formula": "Ba3CoNb2O9", "space_group": "P-3m1", "property": "band gap and magnetic moments under pressure", "method": {"name": "r²SCAN+U (U = 2.3 eV on Co), from cells of slightly less and more volume with the shape and atoms relaxed, at 0 K", "program": "dft", "known_error": "In our tests of r²SCAN on nine mostly stiff crystals without moments, the gap's dE/d ln V was on average 1.0 eV from the measured one and its dE/dP 7 meV per GPa, though a soft crystal's error per GPa can be many times that, and those tests say nothing of a magnet's slopes."}, "notes": ["The remaining notes are on the crystal's structure and ground state.", "In our tests on oxides, the gap in r²SCAN with a U missed measured ones by 0.5 eV on average, and was about as often too wide as too narrow.", "r²SCAN+U can choose the wrong magnetic order, or give one to a crystal that really has none."], "structure": {"cell": {"a": 5.783, "c": 7.114}, "sites": [["Ba", "1a", 0, 0, 0], ["Ba", "2d", "1/3", "2/3", 0.3357], ["Co", "1b", 0, 0, 0.5], ["Nb", "2d", "1/3", "2/3", 0.8227], ["O", "3e", 0.5, 0, 0], ["O", "6i", 0.1722, 0.8278, 0.6753]], "relaxed_in": "r²SCAN+U (U = 2.3 eV on Co)", "starting_structure": "a calculated one from the Materials Project"}, "values": {"gap_slope_with_pressure_meV_per_GPa": -32.9, "gap_slope_with_log_volume_eV": 4.84, "least_direct_gap_slope_with_log_volume_eV": 4.42, "log_moment_slope_with_log_volume": -0.04, "hydrostatic_bulk_modulus_GPa": 147}, "ground_state": {"method": "r²SCAN+U", "program": "dft", "energy_above_hull_meV_per_atom": 0, "band_gap_eV": 2.54, "magnetic_order": "antiferromagnetic"}, "notes_on_the_results": {"notes": ["With 2% less and more volume (steps of 0.02 in ln V), and the shape and atoms relaxed, in the same magnetic order, the pressure changes by +3.09 and −2.80 GPa, which is a bulk modulus of 147 GPa. Each 1% of volume changes a by 0.34% and c by 0.32%.", "The r²SCAN+U gap changes by −98 meV when squeezed and by +95 meV when stretched, so dE/d ln V is 4.84 eV and dE/dP is −32.9 meV per GPa.", "The least direct gap changes by −90 meV when squeezed and by +87 meV when stretched, so its dE/d ln V is 4.42 eV and its dE/dP is −30.0 meV per GPa.", "The integral of the spin density's size, which is 0.20 μB per atom, changes by +0.09% when squeezed and by −0.09% when stretched, so d ln m/d ln V is −0.04."]}, "run_times": {"this_property": ["r²SCAN+U relaxation in a fixed cell, 7 runs (30 atoms, 96 k-points, spin-polarised): from 37 s (3 steps) to 73 s (5 steps) on 16 vCPUs (AMD EPYC), summing to 6.7 min.", "r²SCAN+U single point with band energies, 3 runs (30 atoms, 96 k-points, bands at 33 k-points, spin-polarised): 24 to 33 s each on 16 vCPUs (AMD EPYC), summing to 83 s.", "Together these used 2.2 vCPU-hours."]}}